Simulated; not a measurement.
{"formula": "Ta3Fe8In", "space_group": "P3m1", "property": "plasma frequency and Fermi velocity", "method": {"name": "r²SCAN", "program": "The DFT code and BoltzTraP2 26.3.1", "known_error": "In our tests on 28 metals, its plasma frequencies missed the measured ones by 13% in the median and were mostly too high, most of all in the magnets Fe and FeSn, at 1.7 and 2.6 times the measured."}, "notes": ["BoltzTraP2 interpolated the bands from 348 irreducible k-points. The sums over the Fermi surface are at 300 K, without spin–orbit coupling. The plasma frequency is Drude's, unscreened. All electrons are taken to have one mean free path λ, which isn't calculated. Correlations that make electrons heavier are left out.", "These are the figures of the magnetic order that is given, and can change much with that order.", "The remaining notes are on the crystal's structure and ground state.", "r²SCAN puts the magnetic metals Cr, Fe and Co too low in energy beside many of their compounds, so one that has been made can seem unstable, most of all where that element is among its competing phases.", "r²SCAN can give a metal moments that are too large, or that the real one lacks, and can choose the wrong order."], "structure": {"cell": {"a": 4.878, "c": 7.935}, "sites": [["Ta", "1a", 0, 0, 0], ["Ta", "1a", 0, 0, 0.3765], ["Ta", "1b", "1/3", "2/3", 0.4952], ["Fe", "1c", "2/3", "1/3", 0.4353], ["Fe", "1c", "2/3", "1/3", 0.9362], ["Fe", "3d", 0.4976, 0.5024, 0.1898], ["Fe", "3d", 0.8351, 0.1649, 0.6821], ["In", "1b", "1/3", "2/3", 0.8745]], "relaxed_in": "r²SCAN", "starting_structure": "a calculated one, made by putting other elements into a structure from the Materials Project or the Crystallography Open Database and relaxing it with the learned potential PET-OMat"}, "values": {"plasma_frequency_eV": 2.07, "rms_fermi_velocity_1e5_m_per_s": 1.89, "resistivity_times_mean_free_path_1e-16_ohm_m2": 23.4, "lowest_plasma_frequency_eV": 2.01, "highest_plasma_frequency_eV": 2.1, "resistivity_times_mean_free_path_along_best_axis_1e-16_ohm_m2": 23.3, "resistivity_times_mean_free_path_along_worst_axis_1e-16_ohm_m2": 23.7, "spin_polarisation_of_current_percent": -12}, "ground_state": {"method": "r²SCAN", "program": "dft", "energy_above_hull_meV_per_atom": 23, "magnetic_order": "ferrimagnetic"}, "notes_on_the_results": {"notes": ["The plasma frequency is 2.10 eV in the ab plane and 2.01 along c, with a root mean square of 2.07.", "The resistivity times λ is 23.3 × 10⁻¹⁶ Ω m² in the ab plane and 23.7 along c, with a harmonic mean of 23.4.", "The mean plasma frequency is 1.37 eV for the majority spin and 1.55 eV for the minority spin, which add in squares. In these sums the two spins have 0.31 and 0.32 states per eV and atom, with root-mean-square velocities of 1.77 and 2.00 × 10⁵ m/s. With one relaxation time, the current's spin polarisation is 12%, in favour of the minority spin."]}, "run_times": {"this_property": ["r²SCAN single point with band energies, 5 runs (12 atoms, 800 k-points, spin-polarised): from 41 s (bands at 54 k-points) to 91 s (bands at 320 k-points) on 16 vCPUs (AMD EPYC), summing to 6.3 min.", "BoltzTraP2, band interpolation and Boltzmann transport, 3 runs (12 atoms, 15 bands): from 5 s (54 irreducible k-points) to 7 s (348 irreducible k-points) on 4 vCPUs (AMD EPYC), summing to 17 s.", "Together these used 1.7 vCPU-hours."]}}